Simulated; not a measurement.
{"what": "the C 1s, O 1s and Si 2p XPS lines at a defect", "defect": "interstitial C", "place": "1.0 Å into the amorphous SiO₂ from interface 1, the Si face, (0001), of 4H-SiC under SiO₂", "stack": "SiO₂ on the polar faces of 4H-SiC", "series": ["XPS lines: interstitial C in a stack of SiO₂ on the polar faces of 4H-SiC, by its depth at interface 1, the Si face, (0001), of 4H-SiC under SiO₂", "XPS lines: an interstitial at one place by the interface (at atom O253) in a stack of SiO₂ on the polar faces of 4H-SiC, by its element"], "model": "The clean cell has 282 atoms and is 11.1 × 11.1 Å in the plane. It repeats 15 Å of 4H-SiC and 11 Å of amorphous SiO₂, with no vacuum. In the plane the 4H-SiC has r²SCAN's lattice constant (a = 3.078 Å). The film is one small, fully bonded network of about 2.2 g/cm³, which stands in for the glass. Interface 1 has 11 Si–O bonds to the film, with one C adatom on three Si. Interface 2 has eight C–Si and three C–O bonds to the film. The cell is one of 48 networks that were annealed by switching bonds under a model of springs, with eight H atoms on chosen sorts of site. The learned potential PET-MAD relaxed the lowest, and r²SCAN chose among eight for a low energy, a clean gap, a small field in the channel and a usual density. The cell was aged until 47 anneals and pushes with PET-MAD proposed nothing that r²SCAN put 0.01 eV lower. r²SCAN then relaxed its atoms and its period. A real interface has many local structures, and this is only one.", "method": "XPS binding energies by ΔSCF in VASP 6.6.1, with plane waves to 420 eV and PAW potentials, in the screened hybrid HSE06, the meta-GGA r²SCAN and the GGA PBEsol, each self-consistent. A binding energy is the total energy with one core electron taken from one atom, less the ground state's, with the atoms held. The valence electrons relax about the hole. The hole is spherical and has no spin, and the other core electrons are frozen, so there are no multiplets, spin–orbit splittings, satellites or widths. The structures were relaxed beforehand in our DFT code's HSE06. The runs have the one k-point (¼, ¼, ¼). The electron leaves the cell, and the hole's periodic images are removed by this study's own solution of Komsa and Pasquarello's model, with the layers' calculated optical permittivities. That leaves a lone hole at its nearest interface, with the thick layer on each side going on for ever, and with any layer of under 8.5 Å between them as it is. No layer has free carriers. The defect has the lowest form that a search found near its site, from starts that were built by rule or proposed by learned potentials. It's named as it was built, and its bonds show what it became. Only a few of the added and near atoms have a hole. Most near ones were picked for a bond to an added atom or for the largest change of their potential in our DFT code, so they aren't typical. Each charge has the spin that a search for lower electronic states found in our DFT code, and keeps it with the hole. Of the charges that stayed at the defect, those given are up to three that HSE06 has lowest as the Fermi level crosses the gap of 4H-SiC, with the one at its top, and the neutral one of a bare O vacancy. None under −4 was tried, and those over +4 only for some impurities and added protons. The defect's own images are removed by that model too, with static permittivities, and its cell is lined up with the clean stack at the far atoms. The PAW files are C, H, O and Si_GW. VASP's warning from BRMIX comes once, as a charged cell's run starts from neutral atoms' densities, and is harmless there. Where mixing didn't settle, a run went on by direct minimisation, and any error from FEXCP is that first try's.", "known_errors": "Against measurements, this study's HSE06 values (r²SCAN's at metals) were off on average by 0.32 eV (28.4%) in 55 shifts of atoms at interfaces or defects (with the right sign in 50 of the 51 of 0.3 eV or more), 0.33 eV (12.1%) in 16 shifts between layers (with the right sign in 16 of the 16 of 0.3 eV or more) and 0.42 eV (42% of a typical shift of 1 eV) in 38 lines counted from another element's or from a metal's Fermi level. Our marks are 25% with nine right signs in ten for each of the first two groups, and 0.5 eV for the third. By those, the first misses. Without GeO₂'s values, whose miss led us to change Ge's PAW file, the first group was 0.29 eV (26.6%) off, and the first misses. 49 more measured values have no calculated one. A measured peak's assignment to a bonding is itself often inferred, and some were measured on another shell, as Ga's and Ge's 3d. Of the shifts in the first two groups, O's 12 were 0.50 eV (32.1%) off; Si's 36 were 0.20 eV (10.8%) off. As a test of the frozen core, HSE06's shifts between gas molecules were set against all-electron ΔSCF in PySCF: C 1s was, on average over 6 shifts, 0.09 eV (2%) off, mostly too large; O 1s was, on average over 15 shifts, 0.02 eV (1%) off; Si 2p was, on average over 5 shifts, 0.26 eV (12%) too large. In r²SCAN, a cell of twice the area moved six shifts in three clean stacks by up to 0.04 eV (4% of a shift of 1 eV), and a 4 × 4 mesh of k-points by up to 0.01. A shift between two layers includes this model's interface dipole. Its error can only be judged from the band offsets, which have the functional's own error too. In our DFT code's HSE06 its barrier for holes from 4H-SiC into amorphous SiO₂, at its (0001) face, is 0.64 eV (23%) under the median of 4 laboratories' measurements, which span 1.1 eV. Over this study's defects the size checks average 0.02, 0.03 and 0.07 eV at charges 0, ±1 and ±2 (about 9, 3 and 6% of the initial-state changes), though far-reaching forms have none. At ±3 and ±4, where few have one, the correction for the defect's images averages 0.4 eV (25%). No higher charge has one, so those are the least sure. ", "notes": ["With the defect in charge +2, the stack's own bond Si171–H183 has broken.", "With the defect in charge 0, the stack's own bond Si171–H183 has broken.", "No value is given where it wasn't run, as r²SCAN's hole had drawn electrons into an empty level. That is so in HSE06 for C283 in charge +2 and O241 in charge +2.", "No value is given where the hole pulls an empty level under the filled ones, and draws electrons into it, which sudden photoemission need not do. That is so in r²SCAN and PBEsol for C283 in charge +2, O241 in charge +2 and Si171 in charge +2.", "No value is given where a run didn't converge or gave no result. That is so in HSE06 for Si171 in charge +2."], "conventions": "A shift is positive where the binding energy is higher, and counts from a layer's mean line in the clean stack: C 1s and Si 2p from that of the 4H-SiC and O 1s from that of the amorphous SiO₂. A mean line is that of the layer's regular inner atoms, with their mean initial state and the mean screening of up to three of them. A shift's initial-state part is that of the core's Kohn–Sham level in the ground state, and its final-state part is the rest, which comes from how the hole is screened. Each binding energy is calculated as a difference from the same line in a gas, and put on an absolute scale by the measured C 1s at 290.91 eV in CH₄ (as given in Huang, J. Chem. Theory Comput., 20, 7990, 2024), O 1s at 539.9 eV in H₂O (as given in Huang, J. Chem. Theory Comput., 20, 7990, 2024) and Si 2p at 107.3 eV in SiH₄ (as given in Ozaki, arXiv:1607.05544, 2016). A shift uses no measured value. The valence edge of 4H-SiC is its bulk's, at the layer's middle in the clean stack, in each functional's own bands, and a crystal's includes spin–orbit coupling. Its distance from this cell's last filled level is our DFT code's, with r²SCAN's for PBEsol. A measurement from the Fermi level is higher by that level's height over the edge. An IAO charge is an atom's charge in our DFT code's intrinsic atomic orbitals, in HSE06, without the hole. Atoms keep their numbers in the clean stack. A depth counts from the plane that divides two layers, which an interface's own atoms can lie on either side of. Interface 1 is the Si face, (0001), of 4H-SiC under SiO₂. Interface 2 is the C face, (000-1), of 4H-SiC under SiO₂. Added atoms follow the last. A change is an atom's binding energy with the defect, less its own in the clean stack. Places in Å count from the defect's centre, with z across the layers. A size check is what a cell of twice the area, relaxed again, would add to a line's initial-state part, going by the potential at that atom in our DFT code's HSE06. The values don't include it.", "mean_lines_of_the_clean_stack": [{"line": "Si 2p", "layer": "4H-SiC", "inner_atoms": 60, "of_which_a_hole_counts_in_the_mean": 1, "shift_eV": "the zero", "Si 2p binding energy from the valence edge of 4H-SiC, eV": {"HSE06": 99.22, "r²SCAN": 99.57, "PBEsol": 99.78}, "standard_deviation_of_their_initial_state_shifts_in_PBEsol_eV": 0.14, "slope_of_the_layer's_initial_state_shifts_along_z_in_PBEsol_eV_per_nm": -0.16, "part of the line that is screening by the other layers, in the continuum model, eV": 0.04}, {"line": "C 1s", "layer": "4H-SiC", "inner_atoms": 60, "of_which_a_hole_counts_in_the_mean": 1, "shift_eV": "the zero", "C 1s binding energy from the valence edge of 4H-SiC, eV": {"HSE06": 281.51, "r²SCAN": 281.81, "PBEsol": 282.26}, "standard_deviation_of_their_initial_state_shifts_in_PBEsol_eV": 0.1, "slope_of_the_layer's_initial_state_shifts_along_z_in_PBEsol_eV_per_nm": -0.16, "part of the line that is screening by the other layers, in the continuum model, eV": 0.04}, {"line": "Si 2p", "layer": "amorphous SiO₂", "inner_atoms": 13, "of_which_a_hole_counts_in_the_mean": 3, "shift_eV": {"HSE06": 2.51, "r²SCAN": 2.57, "PBEsol": 2.38}, "Si 2p binding energy from the valence edge of 4H-SiC, eV": {"HSE06": 101.73, "r²SCAN": 102.15, "PBEsol": 102.16}, "standard_deviation_of_their_initial_state_shifts_in_PBEsol_eV": 0.21, "slope_of_the_layer's_initial_state_shifts_along_z_in_PBEsol_eV_per_nm": 0.25, "part of the line that is screening by the other layers, in the continuum model, eV": -0.19}, {"line": "O 1s", "layer": "amorphous SiO₂", "inner_atoms": 29, "of_which_a_hole_counts_in_the_mean": 3, "shift_eV": "the zero", "O 1s binding energy from the valence edge of 4H-SiC, eV": {"HSE06": 530.75, "r²SCAN": 531.24, "PBEsol": 531.48}, "standard_deviation_of_their_initial_state_shifts_in_PBEsol_eV": 0.14, "slope_of_the_layer's_initial_state_shifts_along_z_in_PBEsol_eV_per_nm": 0.25, "part of the line that is screening by the other layers, in the continuum model, eV": -0.17}], "the_same_atoms_in_the_clean_stack": [{"atom": "O241", "place": "1.0 Å into the amorphous SiO₂ from interface 1", "bonds_angstrom": {"Si220": 1.635, "Si174": 1.656}, "bond_angles_degrees": [165], "iao_charge": -0.9, "O 1s shift, eV": {"HSE06": -0.52, "r²SCAN": -0.5, "PBEsol": -0.54}, "parts_of_PBEsol's_shift_eV": {"initial_state": 0.18, "final_state": -0.72}}, {"atom": "Si171", "place": "0.8 Å into the 4H-SiC from interface 1", "bonds_angstrom": {"H183": 1.458, "C156": 1.883, "C153": 1.886, "C155": 1.902}, "iao_charge": 0.9, "Si 2p shift, eV": {"HSE06": -0.26, "r²SCAN": -0.24, "PBEsol": -0.25}, "parts_of_PBEsol's_shift_eV": {"initial_state": -0.48, "final_state": 0.23}}], "with_the_defect": [{"charge": "+2", "net_spin_moment_mu_B": 0, "Fermi levels at which our DFT code's HSE06 has it lowest of the charges that stayed at the defect, in eV over the valence edge of 4H-SiC where that layer comes nearest, in a gap of 3.13 eV": [0.0, 0.24], "place": "1.4 Å into the amorphous SiO₂ from interface 1", "new_bonds_angstrom": {"H183–C283": 1.1, "Si220–C283": 1.87, "O241–C283": 1.24}, "broken_bonds_angstrom": {"Si171–H183": 2.24, "Si220–O241": 2.77}, "atoms_with_a_hole": [{"atom": "C283", "which": "added", "place": "1.4 Å into the amorphous SiO₂ from interface 1", "bonds_angstrom": {"H183": 1.098, "O241": 1.236, "Si220": 1.869}, "bond_angles_degrees": [115, 119, 125], "iao_charge": 0.02, "size_check_eV": 0.06}, {"atom": "O241", "which": "bonded to the added C", "place": "0.8 Å into the amorphous SiO₂ from interface 1", "bonds_angstrom": {"C283": 1.236, "Si174": 1.769}, "bond_angles_degrees": [123], "iao_charge": -0.34, "size_check_eV": 0.05}, {"atom": "Si171", "which": "3.2 Å from the defect's centre", "place": "1.1 Å into the 4H-SiC from interface 1", "bonds_angstrom": {"C155": 1.805, "C153": 1.811, "C156": 1.827}, "bond_angles_degrees": [117, 119, 120], "iao_charge": 1.14, "size_check_eV": 0.04}], "near_atoms_angstrom": {"C283": [0.0, 0.0, 0.0], "H183": [-0.81, -0.42, -0.61], "O241": [0.91, 0.62, -0.57], "Si220": [0.08, -0.62, 1.76], "O225": [-1.86, 1.58, -0.57], "O264": [-0.51, -2.07, 1.4], "Si174": [1.03, 0.74, -2.33], "O235": [1.64, -0.54, 2.08], "O236": [-0.92, 0.26, 2.63], "C156": [-0.71, 0.25, -2.83], "Si171": [-1.14, -1.5, -2.54], "O257": [2.03, -2.39, -0.51], "Si172": [-2.0, 1.5, -2.23], "Si219": [-1.48, 3.01, 0.16], "O267": [-1.32, 2.72, 1.74], "O238": [-0.07, 3.5, -0.5], "C161": [2.33, -0.5, -2.72]}, "PBEsol's initial-state changes of the near atoms' lines, with no hole, eV": {"O241 1s": 3.84, "Si220 2p": 0.83, "O225 1s": 1.38, "O264 1s": 1.39, "Si174 2p": 1.2, "O235 1s": 1.44, "O236 1s": 1.37, "C156 1s": 1.63, "Si171 2p": 2.26, "O257 1s": 0.93, "Si172 2p": 1.08, "Si219 2p": 1.14, "O267 1s": 1.14, "O238 1s": 0.88, "C161 1s": 1.03}}, {"charge": "0", "net_spin_moment_mu_B": 0, "Fermi levels at which our DFT code's HSE06 has it lowest of the charges that stayed at the defect, in eV over the valence edge of 4H-SiC where that layer comes nearest, in a gap of 3.13 eV": [0.24, 3.13], "place": "1.0 Å into the amorphous SiO₂ from interface 1", "new_bonds_angstrom": {"Si171–C283": 1.97, "H183–C283": 1.1, "Si220–C283": 1.84, "O241–C283": 1.47}, "broken_bonds_angstrom": {"Si171–H183": 2.36, "Si220–O241": 2.49}, "atoms_with_a_hole": [{"atom": "C283", "which": "added", "place": "1.0 Å into the amorphous SiO₂ from interface 1", "bonds_angstrom": {"H183": 1.098, "O241": 1.47, "Si220": 1.843, "Si171": 1.974}, "iao_charge": -0.56, "C 1s shift, eV": {"HSE06": 1.63, "r²SCAN": 1.67, "PBEsol": 1.54}, "parts_of_PBEsol's_shift_eV": {"initial_state": 0.87, "final_state": 0.67}, "size_check_eV": 0.02}, {"atom": "O241", "which": "bonded to the added C", "place": "0.8 Å into the amorphous SiO₂ from interface 1", "bonds_angstrom": {"C283": 1.47, "Si174": 1.643}, "bond_angles_degrees": [115], "iao_charge": -0.66, "O 1s shift, eV": {"HSE06": -0.91, "r²SCAN": -0.91, "PBEsol": -0.87}, "parts_of_PBEsol's_shift_eV": {"initial_state": 0.19, "final_state": -1.06}, "change_eV": {"HSE06": -0.39, "r²SCAN": -0.41, "PBEsol": -0.33}, "parts_of_PBEsol's_change_eV": {"initial_state": 0.01, "final_state": -0.34}, "size_check_eV": 0.0}, {"atom": "Si171", "which": "bonded to the added C", "place": "0.7 Å into the 4H-SiC from interface 1", "bonds_angstrom": {"C156": 1.876, "C155": 1.888, "C153": 1.965, "C283": 1.974}, "iao_charge": 1.01, "Si 2p shift, eV": {"HSE06": 0.19, "r²SCAN": 0.17, "PBEsol": 0.16}, "parts_of_PBEsol's_shift_eV": {"initial_state": 0.09, "final_state": 0.07}, "change_eV": {"HSE06": 0.45, "r²SCAN": 0.41, "PBEsol": 0.41}, "parts_of_PBEsol's_change_eV": {"initial_state": 0.57, "final_state": -0.16}, "size_check_eV": 0.02}], "near_atoms_angstrom": {"C283": [0.0, 0.0, 0.0], "H183": [-0.96, 0.5, 0.2], "O241": [0.96, 1.08, -0.26], "Si220": [0.46, -0.29, 1.76], "Si171": [-0.55, -0.84, -1.7], "Si174": [1.4, 1.28, -1.83], "C156": [-0.28, 0.83, -2.52], "O264": [-0.08, -1.78, 2.08], "O225": [-1.59, 2.25, -0.25], "O236": [-0.39, 0.76, 2.66], "O235": [2.04, -0.07, 2.11], "O257": [2.51, -1.95, -0.1], "Si172": [-1.55, 2.07, -1.89], "C155": [0.65, -2.15, -2.33], "Si173": [2.4, -1.72, -1.74], "O226": [-0.26, -3.53, -0.05], "C153": [-2.34, -1.43, -2.25]}, "PBEsol's initial-state changes of the near atoms' lines, with no hole, eV": {"O241 1s": 0.01, "Si220 2p": -0.66, "Si171 2p": 0.57, "Si174 2p": -0.46, "C156 1s": -0.24, "O264 1s": -0.15, "O225 1s": -0.02, "O236 1s": -0.1, "O235 1s": 0.11, "O257 1s": 0.02, "Si172 2p": -0.02, "C155 1s": -0.08, "Si173 2p": 0.05, "O226 1s": 0.11, "C153 1s": 0.49}}], "agreement_of_the_functionals_on_the_changes": {"margin": 0.1, "all methods": {"on_each_atom's_sign": {"agree": 2, "disagree": 0}, "on_each_pair's_order": {"agree": 1, "disagree": 0}}, "r²SCAN against HSE06": {"on_each_atom's_sign": {"agree": 2, "disagree": 0}, "on_each_pair's_order": {"agree": 1, "disagree": 0}, "mean_difference": -0.03, "mean_absolute_difference_as_percent_of_the_mean_size": 7.1, "mean_absolute_difference_in_changes_between_atoms_as_percent_of_their_mean_size": 2.4}, "PBEsol against HSE06": {"on_each_atom's_sign": {"agree": 2, "disagree": 0}, "on_each_pair's_order": {"agree": 1, "disagree": 0}, "mean_difference": 0.01, "mean_absolute_difference_as_percent_of_the_mean_size": 11.9, "mean_absolute_difference_in_changes_between_atoms_as_percent_of_their_mean_size": 11.9}}, "median minutes for one hole on 32 CPUs, with each functional starting from the last one's orbitals": {"PBEsol": 2.9, "r²SCAN": 3.7, "HSE06": 17.7}, "run_times": ["single points of the ground state in VASP, in PBEsol, then r²SCAN, then HSE06, 3 runs (282 to 283 atoms): 1,246 to 1,749 s each on 32 vCPUs (AMD EPYC, Intel Xeon).", "single points with a core hole in VASP, in PBEsol, then r²SCAN, then HSE06, 14 runs (282 to 283 atoms): 987 to 4,963 s each on 32 vCPUs (AMD EPYC, Intel Xeon).", "single points with a core hole in VASP, in PBEsol, then r²SCAN, 3 runs (283 atoms): 952 to 1,650 s each on 32 vCPUs (AMD EPYC)."]}